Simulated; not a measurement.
{"formula": "Sc3Pt3Al8", "space_group": "C2/m", "property": "orbital make-up of the electronic states", "method": {"name": "r²SCAN, with Löwdin's projections of the states", "program": "our DFT code", "known_error": "In our tests on 61 crystals, our DFT code and VASP agreed within 0.05 eV on a centre and 1 point on a share nine times in ten, but another choice of orbitals often changes a share by 10 to 60% of itself, and typically moves a centre by 0.1 eV, or by 0.3 for an early metal's d and 0.7 for a metal's p."}, "notes": ["Our DFT code projects the states on free atoms' orbitals, made orthogonal by Löwdin's method, and our own script averages over energy, so counts and shares are approximate.", "A shell's centre is the mean energy of the middle 80% of its filled states, over all its element's atoms, and its marks are the means around their 10% and 90% points. Its count includes its share of the bonds, so a formally empty shell has one too.", "Energies are from the Fermi level, and states are counted down to −12 eV, or −17 for Sc 3d and Al 3p. A shell may have gaps between its marks, so its centre is a mean and needn't be a level. Weight in a distant band can pull a mark far out, and the centre too.", "Densities of states are of both spins, and are converged to about 5%, except beside narrow peaks and in dips. Those at the Fermi level are averaged over about 0.1 eV, so beside a steep edge they take in its tail.", "The rest of the states lies in shells that aren't named, such as most elements' outer s, or in no orbital, as between the atoms. Most metals' empty p shells aren't projected on, so their neighbours' counts and shares take in part of that weight.", "The d shell of Sc is wide enough to take in part of the neighbours' states, so its weight in the filled states and at the Fermi level can be too high.", "These states are calculated without spin–orbit coupling, which would split Pt 5d."], "values": {"filled_shells": {"Sc 3d": {"electrons_per_atom": 1.9, "centre_eV": -2.11, "lower_mark_eV": -5.8, "upper_mark_eV": -0.3}, "Pt 5d": {"electrons_per_atom": 9.0, "centre_eV": -4.33, "lower_mark_eV": -5.8, "upper_mark_eV": -2.6}, "Al 3p": {"electrons_per_atom": 2.3, "centre_eV": -3.76, "lower_mark_eV": -7.8, "upper_mark_eV": -0.8}}, "states_at_the_fermi_level_per_eV_per_atom": 0.34, "mean_states_per_eV_per_atom_in_ranges_from_the_fermi_level": {"−1.5 to 0 eV": 0.42, "−0.3 to 0 eV": 0.34, "0 to 0.3 eV": 0.32, "0 to 1.5 eV": 0.45}, "shares_at_the_fermi_level_percent": {"Sc 3d": 42, "Al 3p": 35, "Pt 5d": 10, "the rest": 14}, "states_at_the_fermi_level_per_eV_per_atom_of_its_element": {"Sc 3d": 0.65, "Pt 5d": 0.15, "Al 3p": 0.2}}, "structure": {"cell": {"a": 14.98, "b": 4.252, "c": 9.404, "beta": 127.99}, "sites": [["Sc", "2a", 0, 0, 0], ["Sc", "4i", 0.2808, 0, 0.284], ["Pt", "2c", 0, 0, 0.5], ["Pt", "4i", 0.364, 0, 0.0031], ["Al", "4i", 0.1456, 0, 0.4359], ["Al", "4i", 0.1548, 0, 0.8701], ["Al", "4i", 0.3615, 0, 0.7372], ["Al", "4i", 0.4967, 0, 0.341]], "relaxed_in": "r²SCAN", "starting_structure": "a calculated one from the Alexandria database"}, "ground_state": {"method": "r²SCAN", "program": "our DFT code", "energy_above_hull_meV_per_atom": 71, "magnetic_order": "none"}, "notes_on_the_results": {"notes": ["Within 1.5 eV of the Fermi level the density of states, per eV and atom and averaged over about 0.1 eV, is highest (0.58) at +0.75 eV. Within 1.5 eV of the Fermi level it is lowest (0.31) at +0.20 eV."]}, "run_times": {"this_property": ["Our DFT code, r²SCAN single point with density of states (14 atoms, 9×9×9 k-mesh, 17×17×17 k-mesh for the density of states): 2.1 min on 16 vCPUs (AMD EPYC)."]}}